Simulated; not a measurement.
{"formula": "Ba3Ho2P4S16", "space_group": "Pbcn", "property": "relaxed structure and ground state", "method": {"name": "LAK", "program": "VASP 6.6.1", "in_general": "The crystal is relaxed with density functional theory in VASP, a plane-wave PAW code, using LAK, a meta-GGA functional, with spin. DFT starts from a learned potential's guess (PET-MAD or PET-OMat) where that lies near the starting structure, and from the starting structure too where the guess goes far. A few collinear magnetic orders are tried wherever a moment survives, and the relaxation keeps the starting symmetry unless such an order lowers it. All this is at 0 K, for perfectly ordered crystals, without zero-point energy, spin–orbit coupling, a Hubbard U or long-range dispersion forces. VASP gives the energies, forces and stresses, and our own optimiser moves the atoms and the cell, with the stress corrected for the finite cutoff.", "caveats": ["Holding 4f in the core can leave false steps in formation energy against La and Lu, which keep it in the valence. We haven't measured them in LAK. A frozen 4f shell overstates the lanthanides' contraction. In our r²SCAN tests against measured cells, insulators' volumes were typically 2% too large with Pr or Nd and 1 to 2% too small with Dy to Tm, against 0.5% too large with Y, La or Lu.", "Our PAW files hold the 4f electrons of Ho in the core, as those of a trivalent ion, so its 4f moments and levels are left out unless a method treats that shell by name."]}, "notes": ["Ho is calculated as trivalent, with its 4f electrons held in the core, so their moment and levels are left out.", "Holding 4f in the core can leave false steps in formation energy against La and Lu, which keep it in the valence. We haven't measured them in LAK. A frozen 4f shell overstates the lanthanides' contraction. In our r²SCAN tests against measured cells, insulators' volumes were typically 2% too large with Pr or Nd and 1 to 2% too small with Dy to Tm, against 0.5% too large with Y, La or Lu."], "structure": {"cell": {"a": 19.446, "b": 10.4, "c": 12.78}, "sites": [["Ba", "4c", 0, 0.1174, 0.25], ["Ba", "8d", 0.2264, 0.211, 0.6092], ["Ho", "8d", 0.0738, 0.3714, 0.8878], ["P", "8d", 0.1025, 0.4935, 0.1408], ["P", "8d", 0.131, 0.0632, 0.9509], ["S", "8d", 0.0174, 0.3875, 0.099], ["S", "8d", 0.0331, 0.1204, 0.9147], ["S", "8d", 0.0689, 0.3235, 0.6708], ["S", "8d", 0.1466, 0.0697, 0.1105], ["S", "8d", 0.1497, 0.1135, 0.3937], ["S", "8d", 0.1508, 0.4318, 0.2694], ["S", "8d", 0.1665, 0.4968, 0.516], ["S", "8d", 0.1909, 0.2078, 0.8855]], "relaxed_in": "LAK", "starting_structure": "a measured one from the Crystallography Open Database", "before_relaxation": {"space_group": "Pbcn", "cell": {"a": 19.088, "b": 10.248, "c": 12.565}, "sites": [["Ba", "4c", 0, 0.1194, 0.25], ["Ba", "8d", 0.2275, 0.2105, 0.6114], ["Ho", "8d", 0.0733, 0.372, 0.8869], ["P", "8d", 0.1023, 0.4949, 0.1396], ["P", "8d", 0.131, 0.0621, 0.9515], ["S", "8d", 0.0157, 0.3869, 0.0988], ["S", "8d", 0.0315, 0.1194, 0.9145], ["S", "8d", 0.0691, 0.3194, 0.6691], ["S", "8d", 0.1469, 0.0697, 0.113], ["S", "8d", 0.1502, 0.1173, 0.3942], ["S", "8d", 0.1522, 0.4328, 0.2698], ["S", "8d", 0.1677, 0.494, 0.5137], ["S", "8d", 0.1921, 0.2078, 0.8853]]}}, "values": {"volume_Å3_per_atom": 25.84, "density_g_per_cm3": 3.54, "formation_energy_eV_per_atom": -1.383, "band_gap_eV": 2.96, "least_direct_gap_eV": 2.98, "magnetic_order_without_4f_moments": "none"}, "measured": ["The calculation began from the structure of COD 4000673 (Klawitter et al., Chemistry of Materials, 2005, doi:10.1021/cm051860n)."], "notes_on_the_results": {"notes": ["Relaxed Ba₃Ho₂P₄S₁₆: space group Pbcn, 100 atoms in the primitive cell, 25.84 Å³ per atom, 3.54 g/cm³", "Neighbours: Ba1 has 8 S at 3.31 to 3.44 Å [distorted BaS₈ cube]. Ba2 has 9 S at 3.27 to 3.60 Å. Ho has 8 S at 2.75 to 3.08 Å. P1 and P2 have 4 S at 2.00 to 2.08 Å. S1 and S3 have 1 P at 2.05 to 2.06 Å, 2 Ho at 2.82 to 3.08 Å and 1 Ba at 3.37 to 3.42 Å. S2 and S6 have 1 P at 2.00 to 2.05 Å, 1 Ho at 2.75 to 2.95 Å and 1 Ba at 3.31 to 3.48 Å. S4 has 1 P at 2.06 Å and 3 Ba (1 at 3.31, 1 at 3.36 and 1 at 3.40 Å). S5 has 1 P at 2.01 Å and 2 Ba at 3.29 and 3.44 Å. S7 and S8 have 1 P at 2.03 to 2.08 Å, 1 Ho at 2.80 to 2.84 Å and 2 Ba at 3.27 to 3.60 Å. The shortest Ba–P distance is 3.93 Å.", "Formation energy: −1.383 eV per atom, from bcc Ba (space group Im-3m), hcp Ho (space group P6_3/mmc, with weak ferromagnetic 5d moments in LAK), black P (space group Cmce; measured enthalpies usually start from red P or else from white P, which lies higher) and orthorhombic S₈ (space group Fddd).", "Magnetism: no moments survive from a start with parallel spins. Ho's 4f moment is left out, since its 4f electrons are held in the core.", "Band gap (LAK): 2.96 eV, indirect, from Γ to a point near k = (0, 0.38, 0.28). At their nearest, the two edges' k-points lie 0.27 Å⁻¹ apart. The least direct gap is 2.98 eV, at a point near k = (0, 0, 0.22). Here k is in the reciprocal axes of the conventional cell."]}, "run_times": {"this_calculation": ["The learned potential PET-OMat, first guess at the structure, which DFT may not use (100 atoms): 23 s on 4 vCPUs (AMD EPYC).", "VASP, LAK single point, 2 runs (100 atoms): 44 min (12 k-points) and 68 min (4 k-points, spin-polarised, light settings) on 16 vCPUs (AMD EPYC).", "The learned potential PET-OMat, finite-difference Hessian to precondition DFT's relaxation (100 atoms): 23 s on 4 vCPUs (AMD EPYC).", "VASP, LAK relaxation (100 atoms, 4 k-points, 4 steps): 59 min on 32 vCPUs (AMD EPYC).", "VASP, LAK single point with band energies, unfinished (100 atoms, 4 k-points): 6.0 h on 16 vCPUs (AMD EPYC).", "VASP, LAK single point with band energies (100 atoms, 12 k-points, bands at 57 k-points): 3.8 h on 32 vCPUs (AMD EPYC).", "Together these used 280 vCPU-hours."]}}